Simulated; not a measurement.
{"property": "capture of carriers at a defect's level", "host": "diamond", "formula": "C", "space_group": "Fd-3m", "defect": "O on a site of C next to a vacancy of C", "symbol": "O_C–v_C", "level": "(+1/0)", "series": ["Capture at the levels of O_C–v_C in diamond", "Capture at the (+1/0) level of O_C in diamond, alone and with a neighbouring defect", "Capture at the (+1/0) level of v_C in diamond, alone and with a neighbouring defect"], "method": "Every value is calculated by DFT, and not measured, in our plane-wave PAW DFT code. Each is under its method's name: the screened hybrid HSE06; DD-r²SCAN, which is r²SCAN with a share of 1/ε∞ = 0.173 of unscreened exact exchange; the middle-range hybrid HISS; or plain r²SCAN, whose gap is too narrow. The cell has 216 sites, on r²SCAN's lattice, with a shifted 2×2×2 k-mesh and smooth cutoffs centred on 510 eV (HSE06 and HISS) and 540 eV (DD-r²SCAN and r²SCAN). Each charge's start came from a search of many sites, shapes and spins in r²SCAN and HSE06, on an earlier build. HSE06 relaxed those starts. To find two states that a downhill path joins, one charge's structure is then given the other charge and relaxed. Each method relaxed both states at those spins, and followed each along the line through the minima, with closed shells kept unpolarised. Lower electronic states were searched for at both minima's structures, and not at the other points. The points take a looser SCF tolerance than the default, which moved a test's energy by under 0.2 meV. Where the carrier leaves its orbital on the defect, the difference of the two curves is extended as a straight line. Levels have Kumagai and Oba's correction (Phys. Rev. B 89, 195205), and count from that method's own band edges. Cross-sections follow Alkauskas, Yan and Van de Walle (Phys. Rev. B 90, 075202), on each method's anharmonic curves. All take HSE06's electron–phonon coupling with the bands within 26 meV of the edge, uncorrected for the cell's charge, and a point charge's Sommerfeld factor at HSE06's harmonic mean mass. That analysis is by our own code. There is no spin–orbit coupling, dispersion term, vibrational entropy or narrowing of the gap by vibrations.", "lab_check": {"result": "This kind missed most of the marks that were set before it was compared with measurements. Only its levels passed. The figures are HSE06's, mostly for Si, Ge and GaN, and no gate oxide or silicon nitride was checked.", "levels": "Passed in HSE06 and DD-r²SCAN, and missed in the other two. 55 of 57 were found, and missed by 0.13 eV on average (10% of the gap), and by up to 0.67. DD-r²SCAN's missed by 0.13, HISS's by 0.18 and r²SCAN's by 0.28. Differences within a host missed by 0.14 eV, which is 90% of their mean size, though those over 0.2 eV had the right sign in 93% of pairs. The only three in oxides (Ga₂O₃ and ZnO) were all about 0.4 eV too shallow (34 to 71% of their depth). HSE06's gaps of GaN and AlN are 8% too narrow, and the other hybrids' 5 to 16% too wide. Oxides' gaps may be further off.", "relaxation_energies": "Missed. 20 were too large by 0.17 eV on average (53% of the measured mean), as an offset and not a factor, and the other hybrids' were larger still. In GaN about 0.07 eV of that comes from how the measured ones are defined. Changes within a host were good to 28%, and those over 0.1 eV had the right sign in 96% of pairs. Ten phonon energies were 37% too low, largely as they leave out the ions beyond the cell.", "light": "Missed. All 16 energies were too low, by 0.45 eV on average (17%; DD-r²SCAN's missed by 12% and HISS's by 11%) and by up to 1.3 in ZnO, though changes over 0.2 eV within a host all had the right sign. Ten widths in GaN were within 11% on average, but their order was unreliable.", "cross_sections": "Missed badly. 30 of 44 got a value. The 16 that release under three times their relaxation energy were off by a median factor of 10, and by up to 10⁵. The other 14 were off by a median factor of about 6,000, and by up to 10¹⁰ or more, nearly all too low, as were all 7 at attractive centres.", "barriers": "Missed. The cross-sections' own had a value for only 11, which missed by 0.02 eV on average, or as much as their size. Of the 16 classical barriers on the curves, 8 were under 0.1 eV, and the rest were 0.12 to 2.3 eV. So a high barrier or a small cross-section here doesn't show that the real capture is slow."}, "known_error": "A random sample, of 69 levels of 25 defects, was repeated in HSE06 in a cell about twice as large, at one k-point. In gaps over 2 eV the levels moved by 0.3% of the gap on average, the relaxation energies by 1.5% of their mean and the barriers by 5% of theirs. In narrower gaps those were 1.3%, 7% and 27%, the last mostly in a few cases. Cross-sections typically moved under twofold, but at worst by over 10⁵ (in Ge). By the later, fuller set of those repeats, about one in nine distances between the minima, and one in seven Huang–Rhys factors, moved by 10% or more. Searching 26 crossings in all coordinates changed their barriers by about 20% of their mean, and lowered 5 by over 0.1 eV. In a small cell, VASP's HSE06 repeated 172 sums of the two relaxation energies to 0.3% of their mean in the wider gaps, and to 0.5% in the narrower. In one more it ended in another electronic state, and was 55% higher. A barrier that rests on an extended curve is rough. Searching 61 defects again, with three times the random moves, found a lower state at 7 of their 183 stable charges (4%).", "definitions": "Q is the mass-weighted distance along the straight line from the higher charge's minimum (x = 0) to the lower's (x = 1). A charge's relaxation energy is its energy at the other's structure above its own minimum. Its phonon energy is from the cell's curvature along Q about that minimum, and its Huang–Rhys factor counts the phonons in its relaxation. A barrier on the curves is the least classical energy at which the two states meet, with the carrier at its band's edge. Tunnelling or a crossing off the line can make a real activation energy far lower, and a repulsive centre's field adds to it. Marcus's is (released − λ)²/4λ, for the mean relaxation energy λ, where the two are within twofold. A capture is inverted if it releases more than the final charge's relaxation energy. Light's energies are vertical ones, between the level and that band's edge. They're given where they lie in the gap and both charges keep the carrier on the defect, and don't show that it glows. A width is at half height, for a Gaussian. It takes one vibration along the line for all those in the cell, and so is narrower than they would give wherever soft and stiff ones both take part. A cross-section is for direct capture by many phonons alone, into one final structure, and is the coefficient over √(3kT/m), with the density-of-states mass. It leaves out capture through excited or hydrogen-like states, other vibrations, Auger capture and light, so a real one can be far larger. The carrier is taken to be in its band, though many oxides trap holes by themselves. A host's atom between the sites, with an empty site beside it, has sometimes just swung aside by about 1 Å, with its bonds whole. A small v is a vacancy.", "notes_with_values_in_HSE06_unless_they_name_another_method": ["Some of these results are doubtful; see the notes after them."], "band_gap_eV": {"HSE06": 5.3, "DD-r²SCAN": 5.59, "HISS": 6.02, "r²SCAN": 4.36}, "level_above_valence_band_eV": {"HSE06": 1.75, "DD-r²SCAN": 1.91, "HISS": 2.17, "r²SCAN": 1.29}, "distance_between_the_minima_u½Å": {"HSE06": 0.35, "DD-r²SCAN": 0.36, "HISS": 0.36, "r²SCAN": 0.34}, "longest_move_of_an_atom_Å": {"HSE06": 0.05, "DD-r²SCAN": 0.05, "HISS": 0.06, "r²SCAN": 0.05}, "states": [{"charge": 1, "net_spin_μB": 1, "structure_in_HSE06": "One O lies on a 4-fold site of C, with 3 C at 1.54 Å. A 4-fold site of C is empty, 1.69 Å from the O.", "relaxation_energy_eV": {"HSE06": 0.11, "DD-r²SCAN": 0.12, "HISS": 0.13, "r²SCAN": 0.1}, "phonon_energy_meV": {"HSE06": 86, "DD-r²SCAN": 88, "HISS": 89, "r²SCAN": 86}, "Huang_Rhys_factor": {"HSE06": 1.3, "DD-r²SCAN": 1.3, "HISS": 1.4, "r²SCAN": 1.2}}, {"charge": 0, "net_spin_μB": 2, "structure_in_HSE06": "One O lies on a 4-fold site of C, with 3 C at 1.53 Å. A 4-fold site of C is empty, 1.70 Å from the O.", "relaxation_energy_eV": {"HSE06": 0.1, "DD-r²SCAN": 0.11, "HISS": 0.11, "r²SCAN": 0.09}, "phonon_energy_meV": {"HSE06": 82, "DD-r²SCAN": 84, "HISS": 85, "r²SCAN": 82}, "Huang_Rhys_factor": {"HSE06": 1.2, "DD-r²SCAN": 1.3, "HISS": 1.3, "r²SCAN": 1.2}}], "electron_capture": {"reaction": "O_C–v_C(+1) + e⁻ → O_C–v_C(0)", "centre": "attractive", "energy_released_eV": {"HSE06": 3.55, "DD-r²SCAN": 3.68, "HISS": 3.85, "r²SCAN": 3.07}, "barrier_on_the_curves_eV": {"HSE06": "over 2.5", "DD-r²SCAN": "over 2.5", "HISS": "over 2.5", "r²SCAN": "over 2.5"}, "Marcus's_barrier_eV": {"HSE06": "over 2.5", "DD-r²SCAN": "over 2.5", "HISS": "over 2.5", "r²SCAN": "over 2.5"}, "emitted_light_eV": {"HSE06": 3.45, "DD-r²SCAN": 3.57, "HISS": 3.74, "r²SCAN": 2.98}, "its_width_at_0_K_eV": {"HSE06": 0.21, "DD-r²SCAN": 0.22, "HISS": 0.23, "r²SCAN": 0.2}, "absorbed_light_that_frees_the_carrier_eV": {"HSE06": 3.66, "DD-r²SCAN": 3.8, "HISS": 3.98, "r²SCAN": 3.17}, "doubts_on_the_cross_section": "In HSE06 the capture releases over three times its relaxation energy, where one vibration gives far too little, and other routes usually take over. An attractive centre often captures much faster through its hydrogen-like states.", "direct_multiphonon_cross_section_at_300_K_cm²": {"HSE06": "under 1e-24", "DD-r²SCAN": "under 1e-24", "HISS": "under 1e-24", "r²SCAN": "under 1e-24"}, "in_HSE06": {"coupling_eV_per_u½Å": 0.029, "coupling_taken_at": "O_C–v_C(+1)", "Sommerfeld_factor_at_300_K": 17.0}}, "hole_capture": {"reaction": "O_C–v_C(0) + h⁺ → O_C–v_C(+1)", "centre": "neutral", "energy_released_eV": {"HSE06": 1.75, "DD-r²SCAN": 1.91, "HISS": 2.17, "r²SCAN": 1.29}, "barrier_rests_on_an_extended_curve_in": "HSE06, DD-r²SCAN and r²SCAN", "barrier_on_the_curves_eV": {"HSE06": "over 2.5", "DD-r²SCAN": "over 2.5", "HISS": "over 2.5"}, "Marcus's_barrier_eV": {"HSE06": "over 2.5", "DD-r²SCAN": "over 2.5", "HISS": "over 2.5", "r²SCAN": "over 2.5"}, "emitted_light_eV": {"HSE06": 1.63, "DD-r²SCAN": 1.79, "HISS": 2.04, "r²SCAN": 1.18}, "its_width_at_0_K_eV": {"HSE06": 0.24, "DD-r²SCAN": 0.25, "HISS": 0.26, "r²SCAN": 0.23}, "absorbed_light_that_frees_the_carrier_eV": {"HSE06": 1.85, "DD-r²SCAN": 2.01, "HISS": 2.28, "r²SCAN": 1.38}, "doubts_on_the_cross_section": "In HSE06 the capture releases over three times its relaxation energy, where one vibration gives far too little, and other routes usually take over.", "direct_multiphonon_cross_section_at_300_K_cm²": {"HSE06": "under 1e-24", "DD-r²SCAN": "under 1e-24", "HISS": "under 1e-24", "r²SCAN": 2.4e-24}, "in_HSE06": {"coupling_eV_per_u½Å": 0.018, "coupling_taken_at": "O_C–v_C(+1)", "Sommerfeld_factor_at_300_K": 1.0}}, "agreement_between_methods": {"the_level_lies": {"in the gap's lower half": "HSE06, DD-r²SCAN, HISS and r²SCAN"}, "the_lower_barrier_on_the_curves_is": {"neither, within 0.05 eV or both too high": "HSE06, DD-r²SCAN and HISS", "the hole's": "r²SCAN"}, "the_electron's_capture_is": {"inverted": "HSE06, DD-r²SCAN, HISS and r²SCAN"}, "the_hole's_capture_is": {"inverted": "HSE06, DD-r²SCAN, HISS and r²SCAN"}, "range_of_λ_among_the_hybrids_as_percent_of_its_mean": 13}, "atoms_in_HSE06": {"bonds_and_near_distances_that_change_most_Å_from_+1_to_0": ["C6–C5 2.746 → 2.653", "C6–O1 2.752 → 2.728", "C5–O1 2.752 → 2.728", "C13–C7 1.569 → 1.554", "C8–C14 1.569 → 1.554", "C12–C6 1.487 → 1.501", "C11–C5 1.487 → 1.501", "C9–C15 1.564 → 1.554", "C10–C16 1.564 → 1.554"], "shortest_distances_between_a_vacancy's_neighbours_Å": ["C–C 2.66 → 2.65 (2.52 in the perfect crystal)", "C–C 2.66 → 2.65 (2.52 in the perfect crystal)", "C–C 2.75 → 2.65 (2.52 in the perfect crystal)", "C–O 2.73 → 2.73 (2.52 in the perfect crystal)", "C–O 2.75 → 2.73 (2.52 in the perfect crystal)", "C–O 2.75 → 2.73 (2.52 in the perfect crystal)"], "columns": "atom | place at x = 0, in Å from the defect's middle | move to x = 1, in Å | moments at x = 0 and 1, in μB", "nearest_atoms": ["O1 | -0.49 0.49 -0.49 | 0.00 0.00 -0.01 | 0.01 0.01", "C1 | -1.33 1.33 0.48 | 0.01 -0.01 0.00 | 0.00 0.00", "C2 | -1.33 -0.49 -1.33 | 0.01 0.00 0.00 | 0.00 0.00", "C3 | 0.49 1.33 -1.33 | 0.00 -0.01 0.00 | 0.00 0.00", "C4 | 1.44 -1.44 -0.42 | -0.01 0.01 -0.02 | -0.34 0.43", "C5 | 1.48 0.46 1.44 | -0.04 -0.02 0.00 | 0.48 0.43", "C6 | -0.46 -1.48 1.44 | 0.02 0.04 0.00 | 0.48 0.43", "C7 | 0.48 -2.25 -1.26 | 0.01 -0.01 -0.01 | -0.02 0.03", "C8 | 2.25 -0.48 -1.26 | 0.01 -0.01 -0.01 | -0.02 0.03", "C9 | 0.49 1.27 2.25 | 0.00 0.00 0.01 | 0.03 0.03", "C10 | -1.27 -0.49 2.25 | 0.00 0.00 0.01 | 0.03 0.03", "C11 | 2.27 1.29 0.49 | -0.01 -0.01 0.01 | 0.03 0.03", "C12 | -1.29 -2.27 0.49 | 0.01 0.01 0.01 | 0.03 0.03", "C13 | 1.38 -3.16 -2.18 | 0.00 -0.01 -0.01 | -0.02 0.03", "C14 | 3.16 -1.38 -2.18 | 0.01 0.00 -0.01 | -0.02 0.03", "C15 | 1.38 2.18 3.16 | -0.01 0.00 0.01 | 0.03 0.03", "C16 | -2.18 -1.38 3.16 | 0.00 0.01 0.00 | 0.03 0.03"]}, "curves_in_HSE06": {"columns": "x | Q in u½Å | the cell's energy in eV above its own minimum, of O_C–v_C(+1) | of O_C–v_C(0). Brackets mark a point that the curve leaves out, as one charge's electrons are changing their state there or before it, and a dash one that wasn't obtained.", "points": ["-4.92 | -1.74 | 2.595 | 3.434", "-3.59 | -1.27 | 1.396 | 2.083", "-2.34 | -0.83 | 0.597 | 1.109", "-1.12 | -0.40 | 0.139 | 0.451", "0.00 | 0.00 | 0.000 | 0.101", "0.25 | 0.09 | 0.007 | 0.057", "0.50 | 0.18 | 0.028 | 0.025", "0.75 | 0.27 | 0.062 | 0.006", "1.00 | 0.35 | 0.111 | 0.000", "2.18 | 0.77 | 0.528 | 0.140", "3.43 | 1.22 | 1.316 | 0.601", "4.71 | 1.67 | 2.483 | 1.401", "6.05 | 2.15 | (2.419) | 2.600"]}, "host_crystal": {"primitive_cell_Å": ["0.0000 1.7799 -1.7799", "-1.7799 -1.7799 0.0000", "0.0000 1.7799 1.7799"], "supercell_matrix": [[-3, 0, 3], [-3, 0, -3], [-3, -6, -3]], "nearest_image_Å": 10.7, "means_over_directions_in_r²SCAN": {"optical_permittivity": 5.78, "static_permittivity": 5.78}, "masses_of_one_band_and_valley_in_HSE06": {"electron": {"density_of_states": 0.48, "harmonic_mean": 0.37}, "hole": {"density_of_states": 0.61, "harmonic_mean": 0.33}}}, "notes_on_the_results": {"notes_with_values_in_HSE06_unless_they_name_another_method": ["O_C–v_C(+1) has opposed moments, and may be a broken-symmetry stand-in for its true spin state."]}, "run_times": ["HSE06 relaxation and search for lower electronic states in our DFT code, 3 runs (215 atoms): 33 to 36 s each on one H100.", "HSE06 in our DFT code: both charges' relaxations, the points of both curves, and the searches for lower electronic states (215 atoms): 329 s on one H100.", "HSE06 relaxation of the perfect supercell, and band edges in the primitive cell, in our DFT code (216 atoms): 13 s on one H100.", "HSE06 electron–phonon couplings with the band edges in our DFT code (215 atoms): 116 s on one H100.", "DD-r²SCAN in our DFT code: both charges' relaxations, the points of both curves, and the searches for lower electronic states (215 atoms): 426 s on one H100.", "DD-r²SCAN relaxation of the perfect supercell, and band edges in the primitive cell, in our DFT code (216 atoms): 15 s on one H100.", "HISS in our DFT code: both charges' relaxations, the points of both curves, and the searches for lower electronic states (215 atoms): 335 s on one H100.", "HISS relaxation of the perfect supercell, and band edges in the primitive cell, in our DFT code (216 atoms): 24 s on one H100.", "r²SCAN in our DFT code: both charges' relaxations, the points of both curves, and the searches for lower electronic states (215 atoms): 2,166 s on 32 vCPUs (AMD EPYC 9755).", "r²SCAN relaxation of the perfect supercell, and band edges in the primitive cell, in our DFT code (216 atoms): 38 s on 32 vCPUs (Intel Xeon)."]}